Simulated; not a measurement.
{"formula": "CsAl(NH2)4", "space_group": "P4/n", "property": "band gap", "method": {"name": "HSE06, without phonons or spin–orbit coupling, but for the values that name the coupling", "program": "dft"}, "notes": ["HSE06's band edges were sought on its k-mesh, at points where the ground state's bands lie at or near their edges, and where its own levels pointed to a narrower gap. So a place that symmetry doesn't fix is usually taken from those bands, and is only rough.", "Coordinates of k are in the reciprocal axes of the conventional cell."], "values": {"band_gap_eV": 4.94, "gap_type": "indirect", "valence_top_at": "near k = (0.45, 0.48, 0.1)", "conduction_bottom_at": "Γ", "least_direct_gap_eV": 4.99, "least_direct_gap_at": "Γ", "band_gap_with_spin_orbit_eV": 4.94}, "structure": {"origin_choice": 2, "cell": {"a": 7.392, "c": 5.208}, "sites": [["Cs", "2c", 0.25, 0.25, 0.2486], ["Al", "2a", 0.25, 0.75, 0], ["N", "8g", 0.0763, 0.6696, 0.2284], ["H", "8g", 0.0341, 0.4101, 0.7958], ["H", "8g", 0.0702, 0.7279, 0.4043]], "relaxed_in": "r²SCAN+rVV10", "starting_structure": "a calculated one from the Materials Project"}, "ground_state": {"method": "r²SCAN+rVV10", "program": "dft", "energy_above_hull_meV_per_atom": 0, "band_gap_eV": 3.99, "magnetic_order": "none"}, "notes_on_the_results": {"notes": ["Spin–orbit coupling doesn't change the gap in r²SCAN on this structure, and so is taken not to change HSE06's."], "on_the_method": {"known_error": "In our tests on crystals other than halides to which it gave 4 to 6 eV, HSE06 missed 14 measured band gaps by 0.4 eV on average, nearly always too narrow, and 28 edges of absorption by as much, either way."}}, "run_times": {"this_property": ["HSE06 single point with band energies (28 atoms, 16 k-points, bands at 2 k-points): 16 s on 16 vCPUs (AMD EPYC).", "r²SCAN single point (28 atoms, 45 k-points): 7 s on 4 vCPUs (AMD EPYC).", "r²SCAN single point (28 atoms, 128 k-points): 6 s on 16 vCPUs (AMD EPYC).", "r²SCAN single point with band energies, 2 runs (28 atoms, 45 k-points): 5 s (bands at 48 k-points) and 5 s (bands at 28 k-points) on 16 vCPUs (AMD EPYC).", "r²SCAN single point with band energies (28 atoms, 45 k-points, bands at 15 k-points): 9 s on 4 vCPUs (AMD EPYC).", "r²SCAN+SOC single point with band energies (28 atoms, 45 k-points, with a search for the band edges over many further k-points): 10 s on 16 vCPUs (AMD EPYC).", "Together these used 12 vCPU-minutes.", "Of these, the runs added for a study of the band edges with spin–orbit coupling (methods run: r²SCAN, r²SCAN+SOC) used 8.0 vCPU-minutes.", "A calculation may also rest on runs that weren't added for it."]}}